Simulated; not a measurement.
{"formula": "MnPd14Cu", "space_group": "P4/mmm", "property": "magnetocrystalline anisotropy and orbital moments", "method": {"name": "r²SCAN with spin–orbit coupling, in the projected form, by second variation, summed by tetrahedra", "program": "dft", "known_error": "On 20 ferromagnetic metals in our tests, given their measured structures and orders, it had the measured easy direction for 16 and the anisotropy constant within a factor of two for 10, but another order can reverse its sign. r²SCAN has no unique form for spins that can tilt. On 60 random magnets with small cells, in the DFT code but with smearing, older PAW data and coarser k-meshes, the spin–orbit part in its multicollinear form, which we trust less, differed from the projected form's by a median of 21%, and had the other sign for 6. In the projected form, second variation came within 10% of self-consistent runs for 56 of the 58 of those that had both."}, "notes": ["The anisotropy is for 0 K, and includes the dipolar energy. We haven't tested the orbital moments against measurements.", "An element's sites are numbered as they come in the structure.", "The remaining notes are on the crystal's structure and ground state.", "r²SCAN can give a metal moments that are too large, or that the real one lacks, and can choose the wrong order."], "structure": {"cell": {"a": 5.492, "c": 7.814}, "sites": [["Mn", "1a", 0, 0, 0], ["Pd", "1b", 0, 0, 0.5], ["Pd", "1d", 0.5, 0.5, 0.5], ["Pd", "2e", 0, 0.5, 0.5], ["Pd", "2f", 0, 0.5, 0], ["Pd", "8r", 0.2508, 0.2508, 0.2442], ["Cu", "1c", 0.5, 0.5, 0]], "relaxed_in": "r²SCAN", "starting_structure": "a calculated one from the Alexandria database"}, "values": {"anisotropy_constant_MJ_per_m3": -0.38, "anisotropy_energy_meV_per_magnetic_atom": -0.56, "easy_plane_at_right_angles_to": "c", "direction_is_clear_of_the_k_point_error": true, "field_that_turns_it_out_of_the_plane_T": 2.2, "spin_magnetisation_T": 0.43, "orbital_moments_μB": {"spins along c": {"Mn": 0.014, "Pd1": 0.042, "Pd2": 0.02, "Pd3": 0.035, "Pd4": 0.025, "Pd5": 0.036, "Cu": 0.003}, "spins along a": {"Mn": 0.016, "Pd1": 0.048, "Pd2": 0.023, "Pd3": 0.034, "Pd4": 0.033, "Pd5": 0.034, "Cu": 0.005}}}, "ground_state": {"method": "r²SCAN", "program": "dft", "energy_above_hull_meV_per_atom": 2, "magnetic_order": "ferromagnetic"}, "notes_on_the_results": {"notes": ["Spin–orbit coupling is added to the collinear state by second variation. In r²SCAN the spin moments within atomic spheres are Mn 4.17, Pd1 0.29, Pd2 0.13, Pd3 0.32, Pd4 0.36, Pd5 0.34, Cu 0.05 μB. The magnetic atoms are taken to be those of Mn.", "The spins lie in the plane at right angles to c. Along c they cost 0.56 meV per magnetic atom more, so K = −0.380 MJ/m³, to within about 0.059 from the k-points and how they are summed.", "In meV per magnetic atom, the energy along a less that along c is made of −0.43 from spin–orbit coupling in second variation with smearing, −0.12 from removing the smearing and −0.01 from the dipolar fields between the atoms (without a sample's shape). Half the change in each element's spin–orbit energy is Mn −0.05, Pd −0.31, Cu +0.00. That splits what two elements cause together equally between them, and would add up to the first part if second order were exact.", "Orbital moments are means over a site's atoms, projected on orthogonalised (Löwdin) atomic orbitals, in second variation, and positive where parallel to the atom's spin.", "As a magnet it has no easy axis, and so no magnetic hardness.", "The dipolar part is summed over the spin density of the run without spin–orbit coupling. It leaves out each atom's field on itself, taking an atom to be all the points that lie nearest to it.", "In its projected form, r²SCAN sees the spin density only along the direction that is being tested, so a tilt of the spins away from that direction has no exchange field.", "The finest k-mesh has 1,960 points. The directions' energies are summed on it by tetrahedra, which have no smearing but converge more slowly with the k-mesh. The density, the spin and orbital moments and the elements' shares have a Gaussian smearing of 0.1 eV. The PAW data and the cutoff, of 528 eV, are the defaults of the DFT code."]}, "run_times": {"this_property": ["r²SCAN single point (16 atoms, 245 k-points, spin-polarised): 28 s on 8 vCPUs (Intel Xeon).", "NumPy and SciPy, dipolar sum over the spin density: 8 s on 8 vCPUs (Intel Xeon).", "r²SCAN single point with force-theorem magnetic anisotropy, continued from the converged state (16 atoms, 245 k-points, 1,960-point k-mesh for the non-self-consistent bands, spin-polarised): 5.1 min on 8 vCPUs (Intel Xeon).", "Together these used 46 vCPU-minutes."]}}